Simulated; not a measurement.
{"formula": "Pt2Cu2Au3", "space_group": "P-1", "property": "electric field gradients and quadrupole couplings", "method": {"name": "r²SCAN", "program": "dft", "known_error": "These runs use's own PAW data, which differ from the ground state's."}, "notes": ["The gradients are for atoms at rest. Vzz is the tensor's principal value of largest size. A coupling is the size of eQVzz/h, for the isotope's tabulated quadrupole moment Q (Stone, IAEA, INDC(NDS)-0833, 2021). A site's number counts its element's sites in the structure's order.", "Spin–orbit coupling is left out, which can move the gradients at and beside Pt and Au. In our tests it moved some heavy elements' by next to nothing, and Bi's in Bi₂Se₃ by over half.", "We haven't compared a gradient at Pt with measurement, so the known error doesn't cover it."], "caution": "Some of these results are doubtful; see the notes after them.", "values": {"sites": {"Pt": {"Vzz_1e21_V_per_m2": 1.94, "asymmetry": 0.63}, "Cu": {"Vzz_1e21_V_per_m2": 1.06, "asymmetry": 0.98, "isotope": "63Cu", "quadrupole_coupling_size_MHz": 5.63, "highest_NQR_line_MHz": 3.23}, "Au1": {"Vzz_1e21_V_per_m2": 12.2, "asymmetry": 0.91, "Vzz_axis": "at 57° to its shortest bond (to Au)", "isotope": "197Au", "quadrupole_coupling_size_MHz": 161, "highest_NQR_line_MHz": 91.0}, "Au2": {"Vzz_1e21_V_per_m2": 5.72, "asymmetry": 0.79, "Vzz_axis": "at 76° to its shortest bond (to Cu)", "isotope": "197Au", "quadrupole_coupling_size_MHz": 75.7, "highest_NQR_line_MHz": 41.6}}}, "structure": {"cell": {"a": 4.781, "b": 4.825, "c": 4.858, "alpha": 98.63, "beta": 99.35, "gamma": 99.63}, "sites": [["Pt", "2i", 0.2814, 0.1459, 0.5647], ["Cu", "2i", 0.1487, 0.5827, 0.3004], ["Au", "1a", 0, 0, 0], ["Au", "2i", 0.4137, 0.7011, 0.8512]], "relaxed_in": "r²SCAN", "starting_structure": "a calculated one from the Alexandria database"}, "ground_state": {"method": "r²SCAN", "program": "dft", "energy_above_hull_meV_per_atom": 79, "magnetic_order": "none"}, "notes_on_the_results": {"notes": ["By Löwdin's projections in the DFT code, Au1's d orbitals hold 9.72 electrons, and dxy + dx²−y² − (dxz + dyz)/2 − dz² is −0.03, with z along the axis of Vzz; Au2's d orbitals hold 9.73 electrons, and dxy + dx²−y² − (dxz + dyz)/2 − dz² is −0.01, with z along the axis of Vzz. These counts move charge from anions to cations, so they compare only between sites with like neighbours, and to about 0.03 electron. A positive imbalance makes Vzz more positive, but uneven p orbitals, which aren't counted, often outweigh it.", "The gradient at Pt is what is left of large parts that cancel.", "The gradient at Au1 and Au2 is less sure than the known error says. Those of linear gold(I) were 11 to 38% too small, and those of square-planar gold(III) up to 1.9 mm/s off, most of all where the measured one is near zero.", "At Pt and Cu, a coarser mesh of k-points may change the gradient by up to a quarter, or by 0.04 × 10²¹ V/m² where it is small.", "Where the asymmetry is near 1, Vzz's sign and axis say little."]}, "run_times": {"this_property": ["r²SCAN single point with electric field gradients (7 atoms, 4,284 k-points): 2.6 min on 16 vCPUs (Intel Xeon).", "r²SCAN single point with electric field gradients on a coarser k-mesh as a check (7 atoms, 1,980 k-points): 42 s on 16 vCPUs (Intel Xeon).", "r²SCAN single point (7 atoms, 910 k-points): 31 s on 16 vCPUs (AMD EPYC).", "Together these used 61 vCPU-minutes."]}}